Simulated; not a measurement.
{"material": "amorphous Ge₁₄Te₇₆Se₁₀", "family": "infrared chalcogenide glasses", "design": {"base": "Te", "second": "Ge", "second_percent": 14, "third": "Se", "third_percent": 10, "fourth": null, "fourth_percent": 0}, "nominal_atomic_percent": {"Ge": 14.0, "Se": 10.0, "Te": 76.0}, "method": "One cell of this glass, which learned potentials quenched from the melt and DFT then relaxed. One cell's values scatter about the glass's. The melts were cooled under a load, which was chosen to bring six trial glasses near their measured densities. So fast a quench leaves more disorder than a real glass has, and the composition may really crystallise or unmix. VASP then calculated the cells in r²SCAN+rVV10 at one k-point, without spin. A cell counts as relaxed if no force is over 0.15 eV/Å. A learned potential proposes how the ions follow a strain or a field, and directions in which it slides are pinned. That can leave one cell's modulus a fifth too high. The moduli are Voigt's averages, an upper bound. Neighbours are counted within 0.4 Å of the sum of their covalent radii but not across four-membered rings, and their means are over the atoms. The mean bond length averages each kind of bond's median. The formation energy is from the elements' crystals and molecules, whose runs had their own cutoff and k-meshes, with no correction. The electrons' responses are plain r²SCAN's. The spectrum is of independent electrons on a finer mesh, with the empty bands raised by HSE06's shift. Tauc's line is fitted where α is 100,000 to 400,000 per cm. The index is at 1550 nm, from that spectrum alone. The index leaves out the defects' absorption, below the Tauc gap or under 0.25 eV in r²SCAN. A nearly gapless cell's index can be a fifth from the others'.", "check_against_measurements": {"summary": "Against measurements on chalcogenide films and glasses, this method's mean error, and its root-mean-square error in a change, were: density 3% low and 4% (32 cases, and 1 with no value); Young's modulus 14% low and 20% (32 cases); index 7% high and 11% (18 cases); dielectric constant κ 4% high and 24% (8 cases, and 2 with no value); Tauc gap 22% low and 29% (27 cases). Over amorphous materials of all sorts, they were 1% high and 2% for 50 bond lengths, and 1% high and 13% for 53 coordination numbers. Between like materials the Tauc gap did no better than predicting no change. There were too few cases to judge dielectric constant κ. No formation energy or thermal conductivity was compared.", "properties": {"density": {"bar": "met", "least_change_taken_as_resolved": "10%"}, "Young's modulus": {"bar": "missed, with an error in a change of 20%, against a bar of 13% and 44% for predicting no change", "least_change_taken_as_resolved": "22%"}, "refractive index": {"bar": "missed, with an error in a change of 11%, against a bar of 3.5% and 22% for predicting no change", "least_change_taken_as_resolved": "13%"}, "mean bond length": {"bar": "missed, with an error in a change of 2.7% among films, against a bar of 2% and 22% for predicting no change", "least_change_taken_as_resolved": "4%"}, "mean coordination number": {"bar": "missed, with an error in a change of 13% (15% among films), against a bar of 10% and 69% for predicting no change", "least_change_taken_as_resolved": "17%"}}, "failed": {"Tauc gap, between like materials": "an error in a change of 29%, against a bar of 9% and 24% for predicting no change"}}, "atoms_in_the_cell": {"Ge": 14, "Se": 10, "Te": 76}, "density_g_per_cm3": 5.382, "youngs_modulus_gpa": 18.479, "mean_coordination": 2.42, "mean_bond_length_angstrom": 2.695, "formation_energy_ev_per_atom": 0.055, "refractive_index": 4.334, "tauc_gap_ev": 0.706, "bulk_modulus_gpa": 15.575, "shear_modulus_gpa": 7.095, "hse06_gap_between_levels_at_gamma_ev": 0.961, "failures": ["It gave no response to a field. The electrons didn't reach self-consistency."], "structure_from_the_learned_potential": {"cubic_cell_side_angstrom": 15.129, "positions_angstrom": {"Ge": [[1.936, 9.692, 8.648], [9.864, 6.089, 12.7], [4.95, 12.488, 7.454], [7.917, 7.671, 9.891], [0.452, 9.843, 14.515], [4.227, 2.069, 15.115], [1.058, 11.233, 2.059], [14.545, 13.686, 7.063], [13.359, 8.034, 12.299], [4.407, 13.403, 10.682], [14.277, 1.642, 1.083], [1.511, 4.09, 7.26], [0.564, 0.946, 13.089], [6.043, 7.75, 13.279]], "Se": [[1.959, 11.624, 15.005], [14.272, 7.272, 10.215], [3.041, 8.106, 7.251], [14.836, 13.379, 9.451], [1.126, 1.79, 2.377], [14.276, 9.967, 1.401], [10.989, 8.326, 12.317], [12.632, 2.935, 2.202], [5.855, 11.881, 9.584], [14.627, 2.753, 14.151]], "Te": [[7.737, 9.242, 11.965], [9.897, 4.49, 3.867], [14.241, 7.004, 2.943], [3.384, 12.99, 4.097], [10.674, 8.723, 0.521], [12.483, 14.399, 9.912], [2.795, 0.051, 14.163], [14.71, 2.301, 7.117], [11.038, 2.778, 0.084], [5.87, 14.527, 12.582], [2.33, 12.113, 7.695], [0.888, 13.678, 2.969], [13.977, 6.441, 14.295], [11.145, 11.935, 10.547], [2.34, 12.157, 11.674], [10.445, 2.31, 5.621], [7.072, 6.167, 15.085], [10.177, 0.265, 3.749], [12.842, 14.417, 3.977], [3.664, 0.396, 9.241], [9.307, 1.318, 9.939], [5.402, 15.055, 7.143], [14.025, 4.679, 4.537], [14.416, 9.366, 8.59], [4.666, 6.354, 11.589], [5.67, 3.83, 3.046], [5.953, 11.336, 5.369], [5.254, 4.63, 7.617], [0.252, 1.492, 10.554], [3.444, 3.867, 5.553], [10.094, 8.152, 3.189], [10.451, 7.628, 9.173], [9.486, 3.898, 8.785], [3.037, 4.364, 14.881], [2.993, 9.918, 3.323], [9.879, 14.407, 13.671], [14.077, 10.526, 12.546], [3.225, 7.337, 1.77], [7.305, 14.128, 1.781], [12.508, 11.419, 4.252], [11.593, 4.63, 11.112], [8.176, 8.896, 5.984], [6.352, 8.654, 8.062], [14.838, 11.348, 5.866], [14.916, 6.068, 6.864], [8.408, 13.485, 11.528], [5.084, 12.535, 1.399], [10.973, 2.106, 12.177], [13.282, 14.33, 0.743], [8.03, 13.484, 5.044], [3.052, 9.589, 11.015], [10.572, 11.836, 14.678], [2.653, 4.419, 9.566], [11.137, 5.748, 15.114], [5.392, 7.281, 3.668], [1.583, 7.543, 14.059], [0.169, 4.24, 10.853], [9.421, 12.264, 2.08], [8.721, 13.548, 7.723], [4.45, 9.485, 14.391], [12.551, 8.428, 4.664], [1.419, 7.939, 5.246], [14.144, 13.997, 13.213], [9.966, 11.044, 8.207], [7.229, 8.24, 1.791], [1.17, 0.269, 6.118], [9.662, 6.598, 6.701], [7.012, 5.209, 10.416], [6.224, 11.606, 13.972], [5.311, 1.981, 11.414], [8.28, 3.349, 1.997], [7.462, 2.944, 6.915], [6.509, 2.672, 13.949], [1.647, 4.349, 2.158], [4.751, 1.297, 2.436], [12.091, 14.491, 7.036]]}}, "structure_relaxed_by_dft": {"cubic_cell_side_angstrom": 15.254, "positions_angstrom": {"Ge": [[1.881, 9.823, 8.714], [10.015, 6.16, 12.807], [4.908, 12.469, 7.507], [8.089, 7.607, 10.109], [0.471, 9.922, 14.655], [4.265, 2.054, 0.108], [1.155, 11.35, 2.059], [14.519, 13.919, 7.201], [13.503, 8.126, 12.429], [4.382, 13.421, 10.794], [14.465, 1.701, 1.038], [1.686, 4.226, 7.335], [0.685, 0.993, 13.188], [6.136, 7.859, 13.401]], "Se": [[1.99, 11.718, 15.1], [14.465, 7.391, 10.335], [2.985, 8.248, 7.284], [14.657, 13.591, 9.547], [1.097, 1.864, 2.476], [14.47, 10.085, 1.463], [11.139, 8.39, 12.384], [12.783, 2.972, 2.131], [5.771, 11.837, 9.673], [14.871, 2.814, 14.236]], "Te": [[7.831, 9.332, 12.089], [9.896, 4.559, 3.715], [14.167, 7.108, 3.152], [3.546, 13.058, 4.083], [10.772, 8.887, 0.647], [12.317, 14.951, 9.893], [2.824, 0.064, 14.393], [14.959, 2.437, 7.307], [11.126, 2.98, 0.12], [5.894, 14.49, 12.731], [2.265, 12.242, 7.708], [1.057, 13.784, 2.98], [14.139, 6.597, 14.485], [11.1, 12.198, 10.441], [2.22, 12.231, 11.691], [10.338, 2.341, 5.456], [7.198, 6.324, 15.24], [10.114, 0.219, 3.674], [12.737, 14.614, 3.969], [3.829, 0.337, 9.306], [9.409, 1.221, 10.024], [5.659, 14.994, 7.272], [14.053, 4.773, 4.73], [14.48, 9.468, 8.757], [4.792, 6.447, 11.692], [5.872, 3.573, 3.205], [5.999, 11.218, 5.472], [5.381, 4.873, 7.646], [0.405, 1.486, 10.638], [3.571, 4.214, 5.534], [9.982, 8.293, 3.226], [10.585, 7.568, 9.32], [9.409, 3.742, 8.714], [3.232, 4.446, 0.055], [3.03, 9.954, 3.345], [10.136, 14.284, 13.288], [14.175, 10.629, 12.71], [3.258, 7.339, 1.902], [7.353, 14.191, 1.687], [12.492, 11.638, 4.222], [11.723, 4.59, 11.28], [8.223, 8.693, 6.119], [6.525, 8.682, 8.323], [14.772, 11.616, 5.942], [15.093, 6.147, 6.94], [8.291, 13.349, 11.426], [5.141, 12.535, 1.467], [10.824, 2.26, 12.405], [13.582, 14.467, 0.708], [7.958, 13.306, 5.08], [2.959, 9.673, 11.1], [10.629, 11.911, 14.672], [2.87, 4.452, 9.644], [11.237, 5.954, 0.044], [5.395, 7.121, 3.705], [1.609, 7.632, 14.199], [0.351, 4.231, 10.882], [9.424, 12.321, 1.921], [8.707, 13.304, 7.724], [4.454, 9.589, 14.376], [12.45, 8.612, 4.769], [1.368, 8.089, 5.279], [14.411, 14.147, 13.33], [10.899, 11.505, 7.852], [7.16, 8.337, 1.861], [1.01, 0.312, 6.123], [9.696, 6.469, 6.906], [7.045, 5.166, 10.593], [6.309, 11.659, 14.097], [5.463, 1.843, 11.564], [8.401, 3.266, 1.836], [7.447, 3.053, 6.797], [6.525, 2.607, 14.122], [1.599, 4.429, 2.317], [4.746, 1.177, 2.539], [12.133, 14.948, 7.076]]}}, "run_times": ["melt and quench on a learned NEP in LAMMPS, and an anneal on PET-MAD-S 1.6, 6 runs (100 atoms): 1,074 to 1,186 s each on 4 vCPUs (AMD EPYC).", "r²SCAN+rVV10 relaxation in VASP, 6 runs (100 atoms): 1,089 to 2,007 s each on 16 vCPUs (AMD EPYC, Intel Xeon).", "r²SCAN response to a field in VASP, with no result, 3 runs: 201 to 13,158 s each on 16 vCPUs (AMD EPYC).", "r²SCAN+rVV10 elastic constants in VASP, 6 runs (100 atoms): 923 to 1,988 s each on 16 vCPUs (AMD EPYC, Intel Xeon).", "HSE06 levels in VASP, 4 runs (100 atoms): 185 to 306 s each on 16 vCPUs (AMD EPYC).", "r²SCAN optical spectrum in VASP, 4 runs (100 atoms): 568 to 1,204 s each on 16 vCPUs (AMD EPYC).", "r²SCAN response to a field in VASP (100 atoms): 3,764 s on 16 vCPUs (AMD EPYC)."]}